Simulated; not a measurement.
{"formula": "NaAg4F5", "space_group": "I4/m", "property": "electric field gradients and quadrupole couplings", "method": {"name": "r²SCAN", "program": "dft", "known_error": "In our tests on 74 crystals, 83 quadrupole couplings of various elements lay typically 10% from the measured ones, and within 25% four times in five, though small ones can be far off."}, "notes": ["The gradients are for atoms at rest. Vzz is the tensor's principal value of largest size. A coupling is the size of eQVzz/h, for the isotope's tabulated quadrupole moment Q (Stone, IAEA, INDC(NDS)-0833, 2021). A site's number counts its element's sites in the structure's order.", "The remaining notes are on the crystal's structure and ground state.", "r²SCAN puts Cu's and Ag's filled d levels too high, so such a compound's gap is typically 1 to 2 eV too narrow, and can close."], "structure": {"cell": {"a": 7.597, "c": 4.75}, "sites": [["Na", "2a", 0, 0, 0], ["Ag", "8h", 0.1784, 0.4427, 0], ["F", "2b", 0, 0, 0.5], ["F", "8h", 0.1434, 0.7448, 0]], "relaxed_in": "r²SCAN", "starting_structure": "a calculated one from the Alexandria database"}, "values": {"sites": {"Na": {"Vzz_1e21_V_per_m2": 0.71, "asymmetry": 0.0, "Vzz_axis": "along c (towards a neighbouring F)", "isotope": "23Na", "quadrupole_coupling_size_MHz": 1.78, "highest_NQR_line_MHz": 0.888}, "Ag": {"Vzz_1e21_V_per_m2": -5.5, "asymmetry": 0.39}, "F1": {"Vzz_1e21_V_per_m2": -3.43, "asymmetry": 0.0}, "F2": {"Vzz_1e21_V_per_m2": 3.71, "asymmetry": 0.04}}}, "ground_state": {"method": "r²SCAN", "program": "dft", "energy_above_hull_meV_per_atom": 7, "magnetic_order": "none"}, "run_times": {"this_property": ["r²SCAN single point with electric field gradients (10 atoms, 320 k-points): 17 s on 4 vCPUs (Intel Xeon)."]}}